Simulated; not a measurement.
{"formula": "TlPuBr6", "space_group": "R-3", "property": "band gap", "method": {"name": "HSE06, without phonons or spin–orbit coupling", "program": "dft", "known_error": "We have no test on such magnets, and in our tests on four magnetic dioxides of actinides HSE06 missed the measured gap by 0.3 eV on average."}, "notes": ["Whether the gap is direct is judged in the zone of the magnetic cell, which is twice as large as the crystal's primitive cell and folds its bands.", "Spin–orbit coupling, which is left out, splits a partly filled f shell, and may change this gap markedly.", "The remaining notes are on the crystal's structure and ground state.", "A partly filled 5f shell has several states in r²SCAN, and a calculation can end in one that is up to 0.1 eV per atom above the lowest, with another gap and another ranking of the magnetic orders. An order of the 5f electrons can distort a crystal far more here than it really does: in our tests it strained a cubic one by 3.5%.", "r²SCAN puts the filled 5f levels of plutonium too high and the empty ones too low, so the real gap may be much wider than r²SCAN's, as it was by 1.5 to 2 eV in our tests of three dioxides.", "r²SCAN+rVV10 can choose the wrong magnetic order, or give one to a crystal that really has none."], "caution": "The crystal's structure or ground state is in some doubt; see the notes after the results.", "structure": {"cell": {"a": 10.091, "c": 8.937}, "sites": [["Tl", "3a", 0, 0, 0], ["Pu", "3b", 0, 0, 0.5], ["Br", "18f", 0.0542, 0.2351, 0.6779]], "relaxed_in": "r²SCAN+rVV10", "starting_structure": "a calculated one from the Alexandria database"}, "values": {"band_gap_eV": 1.44, "gap_type": "indirect, but nearly direct", "least_direct_gap_eV": 1.45, "band_gap_with_spin_orbit_eV": null}, "ground_state": {"method": "r²SCAN+rVV10", "program": "dft", "energy_above_hull_meV_per_atom": 86, "band_gap_eV": 0.9, "band_gap_with_spin_orbit_eV": 0.94, "magnetic_order": "antiferromagnetic", "kind_of_order_is_decided_in_this_method": false}, "notes_on_the_results": {"notes": ["HSE06 with spin–orbit coupling isn't set up here for magnets. The change that the coupling makes in r²SCAN+rVV10 would leave a gap of 1.48 eV, but what it does to this partly filled shell there needn't hold in HSE06.", "The remaining notes are on the crystal's structure and ground state.", "The crystal's relaxation began in space group C2/m with 8 atoms in the primitive cell, and didn't keep that symmetry, though it ended within 0.03 Å of some that it had lacked.", "The ground state's moments on plutonium are the spins alone, without the orbital moments that spin–orbit coupling brings. The real moments on plutonium, and their order, may be quite different, or they may vanish.", "The magnetic order is undecided, since the lowest states are too close to rank with confidence.", "The gap depends on the order: in r²SCAN+rVV10 and on the same k-points, another state, with a net moment of 3.0 μB per formula unit, has a gap that is 0.05 eV narrower."]}, "run_times": {"this_property": ["HSE06 single point with band energies (16 atoms, 18 k-points, bands at 6 k-points, spin-polarised): 18 min on 32 vCPUs (Intel Xeon).", "PBEsol+U single point, 6 runs (16 atoms, 8 k-points, spin-polarised): 60 s to 8.4 min each on 4 vCPUs (Intel Xeon), summing to 30 min.", "PBEsol+U search for the lowest filling of the orbitals (16 atoms, 8 k-points, spin-polarised, light settings): 98 s on 4 vCPUs (Intel Xeon).", "PBEsol+U single point, with its SCF unconverged (16 atoms, 8 k-points, spin-polarised): 1.9 min on 4 vCPUs (Intel Xeon).", "HSE06 single point (16 atoms, 18 k-points, spin-polarised): 25 min on 32 vCPUs (Intel Xeon).", "Together these used 25 vCPU-hours."]}}